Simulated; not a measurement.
{"step": "Al(iPr-amd)(CH3)* → Al(iPr-amd)* + CH3*", "abbreviations": {"iPr-amd": "N,N'-diisopropylacetamidinate, C8H17N2"}, "face": "Co(0001)", "about": "Part of a network of reactions for the thermal atomic layer deposition of Co on itself. The slab was cut from the crystal at rev-vdW-DF2's lattice (a = 2.478, c = 4.003 Å), and is 6.0 Å thick, with its lowest 50% of atoms held. It's a magnet in rev-vdW-DF2, with up to 1.7 μB on an atom, and the learned potentials that proposed its structures take no spin. In rev-vdW-DF2's tests of this slab with Cl, CO and an adatom, a finer k-mesh than the energies' moved an energy of adsorption by up to 0.02 eV (1.2%), a wider cell (where the site was the same) by 0.01 eV (0.7%), and more held layers by 0.02 eV (0.9%), where the percentages are of those energies' mean size. r²SCAN+rVV10 makes the clean slab a stronger magnet than rev-vdW-DF2 does (1.80 μB an atom against 1.67), and can stand apart on it: counted from CH₄ and H₂, it puts a C atom 0.67 eV higher, against at most 0.13 on the pure metals without spin.", "method": "Plane-wave PAW DFT in our DFT code. rev-vdW-DF2 made the structures and vibrations, from starts that learned potentials proposed, and r²SCAN+rVV10, optB88-vdW and RPBE are single points on those structures. optB88-vdW is close kin to rev-vdW-DF2, so their agreement shows little, and RPBE has no dispersion, so it binds large fragments too weakly. A star marks what is adsorbed. Each fragment is alone in its cell on a clean face, where a film that grows is crowded and rough. Energies are electronic, with no zero-point energy unless they say so. The slab is Co100, with its lowest 50 atoms held, in a cell of 1.33 nm² by 25 Å, with a dipole correction. Its k-mesh is 2×2 shifted for structures and 2×2 shifted for energies, which are extrapolated from a Gaussian smearing of 0.2 eV. Each energy had a search for lower electronic states. rev-vdW-DF2's also tested for a magnet, and the other methods have spin only where it found one. Wavenumbers are with the slab held still, so by the reduced mass the stretch of a bond to one of its atoms is too low, by up to about half where that atom is much the lighter. Reactants and products are each at their lowest found, and apart, from runs that aren't among those timed here. Atoms count as bonded within 1.22 times the sum of their covalent radii plus 0.1 Å, and hollows of different stacking aren't told apart.", "search": "The learned potential PET-MAD began 18 scans and 40 guesses with the bonds half made, and refined the lowest, which it also tried at 24 other places. Another learned potential climbed from 32 copies of the lowest tops. DFT tried 4 of the lowest paths, and a lower one may exist. Moves between sites and conformers are taken to be faster than the step. One calculator jumped between all these structures, which is the likely cause of any warning on its trajectory's energy.", "known_errors": ["Against 15 barriers of small molecules on Ru, Rh, Ir and NiAl, derived from measurements (three are those of functionals that match molecular beams, one of them RPBE), the mean absolute error was 0.41 eV (46% of the mean size) in rev-vdW-DF2, 0.50 (55%) in r²SCAN+rVV10, 0.35 (39%) in optB88-vdW and 0.16 (18%) in RPBE. On average rev-vdW-DF2 put the 7 from the gas 0.56 eV (77%) too low, the 5 splittings on the surface 0.29 eV (31%) too low and the 3 recombinations 0.28 eV (22%) too high. In rev-vdW-DF2, 29 differences between them of over 0.2 eV (0.87 on average) were 58% off, and 86% had the right sign. So rev-vdW-DF2 missed our pass mark (0.2 eV and 25%, with differences under 50% off and 85% right in sign). RPBE met it. Trends between faces are barely tested. No measured case had a halogen, a precursor or a large ligand, or was on Mo or a silicide.", "In all 26 whole reactions that were checked against tabulated enthalpies (of metal halides, carbonyls and RuO₄), all four methods put the way from the gaseous precursor to the film too far uphill, by a mean 1.6 to 1.9 eV a molecule (47% to 57% of the mean size). Their spread doesn't show this error, and how it's shared among the steps is unknown.", "A random 162 steps were searched again on PET-MAD alone, about three times as hard and from another seed. In rev-vdW-DF2 its top was over 0.1 eV lower (about 14% of a typical barrier) in 24, and that much higher in 11. Only 10 of the lower ones were converged saddles that lead to the products, and those were at most 0.5 eV lower.", "As a test of the program alone, VASP made r²SCAN+rVV10 single points on the same structures for 1099 steps of smaller fragments without spin. Its barriers differed from our DFT code's by a mean 0.004 eV (0.6% of their mean size), and by at most 0.03."], "outcome": "The top is a saddle that was converged on DFT's forces, with a negative curvature along its mode. DFT relaxations from its two sides gave the structures before and after it. Those could stop at 0.05 eV/Å, so either may be a shelf and no true minimum.", "top_above_the_reactants_eV": {"rev-vdW-DF2": 1.5, "r²SCAN+rVV10": 1.53, "optB88-vdW": 1.65, "RPBE": 1.97, "range": "0.47 eV, 28% of their mean size (0.15 eV without RPBE)"}, "reaction_energy_eV": {"rev-vdW-DF2": -0.38, "r²SCAN+rVV10": -0.33, "optB88-vdW": -0.24, "RPBE": -0.73, "range": "0.49 eV, 117% of their mean size (0.14 eV without RPBE)", "signs": "agree"}, "rates": {"about": "By transition-state theory, at kT/h over the highest in free energy of the top and the two sides, with no tunnelling, diffusion or count of equivalent paths. Where two fragments meet, a constant is per site, and is to be multiplied by both coverages. The adsorbate's atoms vibrate harmonically on a rigid slab, with imaginary modes and those under 50 cm⁻¹ raised to that, which understates the entropy of what is loosely bound.", "°C": [200, 300, 400], "forward": {"rev-vdW-DF2_zero_point_change_to_the_top_eV": -0.08, "rev-vdW-DF2_prefactor_over_the_top_at_300_°C_per_s": "1.1e+12", "log10_rate_constant_per_s": {"rev-vdW-DF2": [-3.2, -0.5, 1.4], "r²SCAN+rVV10": [-3.5, -0.8, 1.2], "optB88-vdW": [-4.8, -1.8, 0.3], "RPBE": [-8.2, -4.6, -2.1], "range": [5.0, 4.1, 3.5], "range_without_RPBE": [1.6, 1.3, 1.1]}}, "backward": {"rev-vdW-DF2_zero_point_change_to_the_top_eV": -0.04, "rev-vdW-DF2_prefactor_over_the_top_at_300_°C_per_s": "2.3e+11", "log10_rate_constant_per_s": {"rev-vdW-DF2": [-8.2, -4.8, -2.4], "r²SCAN+rVV10": [-8.0, -4.6, -2.2], "optB88-vdW": [-8.3, -4.9, -2.5], "RPBE": [-16.9, -12.0, -8.5], "range": [8.9, 7.4, 6.3], "range_without_RPBE": [0.3, 0.3, 0.3]}}}, "in_rev-vdW-DF2": {"apart": {"Al(iPr-amd)(CH3)*": "Al to 3 Co; N to 1 Co", "Al(iPr-amd)*": "Al to 3 Co", "CH3*": "C to 3 Co"}, "along_the_path": {"before": {"eV_against_the_top_on_the_structures_mesh": -1.32, "parting_Al1–C2_Å": 1.98, "bonded": "Al to 3 Co; N to 2 Co"}, "top": {"eV_against_the_top_on_the_structures_mesh": 0.0, "parting_Al1–C2_Å": 2.62, "bonded": "Al to 4 Co; C to 1 Co; N to 2 Co"}, "after": {"eV_against_the_top_on_the_structures_mesh": -0.7, "parting_Al1–C2_Å": 3.99, "bonded": "Al to 3 Co; C to 3 Co; N to 2 Co"}}, "at_the_top": {"bonds_to_the_slab_Å": {"Al1–Co(s)": [2.25, 2.34, 2.5, 2.73], "C2–Co(s)": [2.07], "N11–Co(s)": [2.05, 2.19]}, "own_bonds_Å": {"C6–C10": 1.5, "C10–N11": 1.4, "N11–C12": 1.51, "C12–C14": 1.53, "C12–C18": 1.53, "Al1–N22": 1.94, "C10–N22": 1.33, "N22–C23": 1.49, "C23–C25": 1.52, "C23–C29": 1.53}, "bader_charge_e": 0.62, "bader_charges_e": {"Al1": 1.77, "C2": -0.36, "C6": -0.0, "C10": 0.92, "N11": -1.05, "C12": 0.31, "C14": 0.01, "C18": 0.01, "N22": -1.35, "C23": 0.33, "C25": -0.0, "C29": 0.03}, "work_function_eV": {"clean": 5.22, "with_it": 3.46}, "d_band_centre_of_the_bonded_atoms_when_clean_eV": -1.39, "moment_of_the_cell_μB": {"clean": 165.6, "with_it": 163.71}, "largest_move_of_a_slab_atom_Å": 0.26, "wavenumbers_cm-1": "138i 56 59 63 79 91 104 106 119 139 158 169 190 203 220 231 248 256 262 283 294 298 310 339 373 382 412 435 460 481 542 563 584 624 641 747 830 863 875 883 904 915 931 950 994 1014 1084 1087 1111 1115 1134 1153 1204 1205 1222 1292 1327 1329 1332 1339 1342 1348 1351 1358 1372 1398 1409 1421 1425 1428 1434 1436 1440 1447 1450 1454 2654 2656 2681 2903 2918 2924 2926 2944 2944 2956 2978 2985 2993 2993 2999 3004 3009 3013 3022 3061", "structure_Å": "Al1 0.00 0.00 1.74; C2 -2.59 0.15 2.07; H3 -3.31 -0.72 2.06; H4 -3.12 1.00 2.54; H5 -1.87 -0.22 2.85; C6 3.78 0.53 3.37; H7 3.87 1.56 2.99; H8 3.77 0.57 4.47; H9 4.65 -0.03 3.02; C10 2.52 -0.08 2.81; N11 2.63 -1.15 1.90; C12 2.75 -2.46 2.66; H13 2.79 -3.25 1.87; C14 4.05 -2.62 3.45; H15 4.07 -1.99 4.35; H16 4.93 -2.37 2.82; H17 4.15 -3.67 3.76; C18 1.53 -2.78 3.51; H19 0.61 -2.72 2.91; H20 1.61 -3.81 3.89; H21 1.44 -2.10 4.38; N22 1.33 0.41 3.10; C23 1.18 1.49 4.11; H24 2.07 2.13 4.06; C25 -0.05 2.34 3.81; H26 0.02 2.81 2.81; H27 -0.97 1.75 3.86; H28 -0.13 3.15 4.55; C29 1.08 0.86 5.51; H30 1.00 1.65 6.27; H31 1.95 0.24 5.74; H32 0.18 0.23 5.58; Co(s) -0.88 -1.18 -0.08; Co(s) -2.07 0.97 0.24; Co(s) 1.57 -1.11 0.15; Co(s) 0.38 1.17 -0.15; Co(s) 3.99 -1.06 0.18"}}, "notes": ["Whatever has over nine atoms other than H is in a wider cell than the rest. Each energy is taken against its own cell's clean slab."], "doubts": ["Some of these results are doubtful; see the notes after them."], "notes_on_the_results": {"doubts": ["The top changes the cell's moment by -1.9 μB in rev-vdW-DF2, but by +0.4 in r²SCAN+rVV10, so their magnetic states may differ."]}, "run_times": ["a search for a fragment's poses with the learned potential PET-MAD (132 atoms): 1,527 s on 16 vCPUs (Intel Xeon).", "a search for a step's saddles with the learned potential PET-MAD (132 atoms): 1,876 s on 16 vCPUs (AMD EPYC).", "rev-vdW-DF2 search for a saddle and its ends in our DFT code, with the learned potential PET-MAD choosing the steps, 2 runs (132 atoms): 4,114 to 22,998 s each on 16 vCPUs (AMD EPYC, Intel Xeon).", "rev-vdW-DF2 relaxation of a slab in our DFT code (100 atoms): 225 s on 16 vCPUs (AMD EPYC).", "rev-vdW-DF2 single point on a slab in our DFT code, with a search for lower electronic states, 3 runs (100 to 132 atoms): 297 to 685 s each on 16 vCPUs (AMD EPYC, Intel Xeon).", "r²SCAN+rVV10 single point on a slab in our DFT code, with a search for lower electronic states, 2 runs (100 to 132 atoms): 836 to 919 s each on 16 vCPUs (Intel Xeon).", "optB88-vdW single point on a slab in our DFT code, with a search for lower electronic states, 2 runs (100 to 132 atoms): 289 to 1,328 s each on 16 vCPUs (AMD EPYC, Intel Xeon).", "RPBE single point on a slab in our DFT code, with a search for lower electronic states, 2 runs (100 to 132 atoms): 297 to 495 s each on 16 vCPUs (AMD EPYC, Intel Xeon).", "searches for saddles and their ends with a learned potential, and not DFT (132 atoms): 42 s on one shared H100.", "rev-vdW-DF2 force constants of an adsorbate by finite differences in our DFT code, 6 runs (132 atoms): 1,511 to 5,256 s each on 16 vCPUs (AMD EPYC, Intel Xeon)."]}